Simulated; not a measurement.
{"formula": "LuNi2B2C", "space_group": "I4/mmm", "property": "sound speeds, the Debye temperature, and rough estimates of the thermal conductivity", "method": {"name": "Christoffel's equation for sound, starting from the crystal as relaxed in AM05", "program": "VASP 6.6.1", "run_in": "AM05", "by_quantity": ["Debye temperature, longitudinal speed of sound, transverse speed of sound: AM05, from the elastic constants"], "in_general": "The elastic constants, from strained cells in the ground state's own method, give the speeds and the Debye temperature. Cahill's model gives the conductivity of a glass, and Slack's formula a rough one for the crystal, with no scattering calculated and the anharmonicity guessed from Poisson's ratio. In our test on 51 measured crystals, with r²SCAN's elastic constants, Slack's was typically off by a factor of 2.6, either way. The ground state's own program gives the stresses. Our own scripts fit the elastic constants to them, and apply the published formulas."}, "structure": {"cell": {"a": 3.429, "c": 10.455}, "sites": [["Lu", "2a", 0, 0, 0], ["Ni", "4d", 0, 0.5, 0.25], ["B", "4e", 0, 0, 0.3576], ["C", "2b", 0, 0, 0.5]], "relaxed_in": "AM05", "starting_structure": "a calculated one from the Materials Project"}, "values": {"longitudinal_sound_speed_of_a_polycrystal_in_km/s": 5.96, "shear_sound_speed_of_a_polycrystal_in_km/s": 3.0, "Debye_mean_of_the_sound_speeds_in_km/s": 3.31, "highest_sound_speed_in_any_direction_in_km/s": 6.66, "lowest_sound_speed_in_any_direction_in_km/s": 2.6, "acoustic_impedance_of_a_polycrystal_in_MRayl": 52.5, "Debye_temperature_from_the_elastic_constants_in_K": 454, "least_lattice_thermal_conductivity_at_300_K_by_Cahill's_model_in_W/(m_K)": 1.18, "lattice_thermal_conductivity_at_300_K_by_Slack's_formula_in_W/(m_K)": null}, "notes_on_the_results": {"notes": ["Sound, from the elastic constants by VASP's AM05: in a polycrystal 5.96 km/s lengthwise and 3.00 in shear, from a bulk modulus of 207 GPa, a shear modulus of 79.2 GPa and a density of 8.81 g/cm³. Its acoustic impedance is 52.5 MRayl.", "The three waves' speeds in km/s are 5.80, 4.20 and 2.60 along a; 6.09, 2.60 and 2.60 along c. Over all directions they range from 2.60 to 6.66.", "Debye temperature: 454 K, from a mean speed of 3.31 km/s, which is over the single crystal's directions and weights the slowest waves most.", "Cahill's model gives 1.18 W/(m K) at 300 K for the conductivity that its lattice would have as a glass, which is roughly the least that it could have.", "In AM05 it is a metal, whose electrons carry and scatter heat, so Slack's estimate is left out."]}, "run_times": {"this_calculation": ["The learned potential PET-OMat, finite-difference Hessian to precondition DFT's relaxation, 4 runs (6 atoms): 8 s each on 4 vCPUs (Intel Xeon), summing to 32 s.", "VASP, AM05 relaxation in a fixed cell for the elastic constants, 4 runs (6 atoms, 20×20×20 k-mesh, 3 steps): 17 to 79 min each on 16 vCPUs, summing to 3.0 h.", "Together these used 49 vCPU-hours."]}}